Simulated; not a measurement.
{"material": "amorphous SiO₂/largely crystalline HfO₂ with an oxide layer of 75% La and 25% Rb", "family": "dipole layers between amorphous silica and largely crystalline hafnia", "design": {"dopant": "Rb", "codopant": "La", "share": 75}, "added_cations_1e14_per_cm2": {"La": 5.44, "Rb": 1.81}, "method": "Learned potentials made this structure. NEP89 quenched the two films, and PET-MAD relaxed them, and then, with every mass set to 25 u, melted the middle of the stack at 5000 K, held it at 3200 K for 4.5 ps, cooled it to 1400 K in 9 ps and then to 100 K, and relaxed it. r²SCAN at 500 eV (PAW, Γ point, dipole correction) then relaxed it for up to 12 steps, towards 0.12 eV/Å. Atoms tagged 0 stayed where the potentials put them, and those tagged 2 moved as one body. The undoped stacks' and crystalline oxides' values were calculated beforehand in the DFT code, with the same PAW files. A threshold shift is the vacuum step of a blank, which is the same stack with a layer of HfO₂, less this stack's.", "check_against_measurements": "This method missed its check: for six elements, differences between mean shifts were 0.32 V off, where 0.25 was allowed and predicting no change gives 0.44. That supports a large change's direction, and not its size. The other quantities are unchecked. No measured shift was compared for Rb.", "limits": "There is no silicon channel, gate metal or fixed charge, and the layer was put at the interface by hand. The potentials have no explicit long-range electrostatics. PET-MAD's energies favour large dipoles more than r²SCAN's do, so it probably exaggerates differences between layers. The slab's free faces can set its gap. The melt's height is fixed by an assumed volume for each oxide, which the added thickness mostly repeats.", "note": "This is one small glass. Its step scatters from glass to glass by 0.6 to 1.2 V, depending on the layer, so only the mean of many is a prediction. A state's shares are as the DFT code divides it among the atoms, and another division would give other shares.", "zero_of_the_shifts": "The blank only adds HfO₂ to HfO₂, which should shift nothing, yet its vacuum step lies 0.26 ± 0.05 V from that of the stack with no layer, for an unknown cause. So the zero of these shifts is unsure by about that much, and those from the blank were mostly more negative than the measured ones.", "threshold_shift_of_all_cells_V": {"mean": -1.153, "standard_error": 0.085, "cells": 126, "mean_from_the_stack_with_no_layer": -0.885}, "r2SCAN": {"vacuum_step_hafnia_less_silica_eV": -1.735, "slab_gap_eV": 3.41, "highest_filled_state_shares": {"O": 0.93, "Si": 0.03, "Hf": 0.0, "La": 0.03, "Rb": 0.0}, "lowest_empty_state_shares": {"O": 0.4, "Si": 0.0, "Hf": 0.58, "La": 0.02, "Rb": 0.0}, "threshold_shift_V": 0.85, "largest_force_left_eV_per_angstrom": 0.966, "dopants": {"La": {"effective_coordination_number": 5.22, "oxygen_bond_angstrom": 2.428, "share_of_its_oxygens_on_Si": 0.44, "share_of_its_oxygens_on_Hf": 0.52}, "Rb": {"effective_coordination_number": 6.3, "oxygen_bond_angstrom": 3.038, "share_of_its_oxygens_on_Si": 0.73, "share_of_its_oxygens_on_Hf": 0.4}}, "Si_O_Si_bridges": 42, "oxygens_on_one_Si": 12, "O_O_bonds": 0}, "structure_from_the_learned_potentials": {"cell_angstrom": [10.5, 10.5, 29.0], "elements": "O Si O O O O Si O O O Si O O Si O O Si Si Si O O Si O O O Si Si O Si O O O Si O O Si Si O O Si O Si O Si O O O O Si Si O O Si O O Si O O Si O O O O O O O Si O O O Si O O O Hf O O O O O Hf O O Hf O O Hf O O O Hf O O O Hf O O O Hf O Hf O O O O O O O O O O O Hf O O Hf Hf Hf O O Hf O O Hf Hf Hf Hf Hf Hf Hf O O O Hf Hf Hf O O O O O O Hf O O O La O Rb O Rb O O La La La O La O O O La", "tags": "010010001011001101110100101100110100100110001000000100100001011101101111112212221112112212212112212111222112122222112122222121222111111121111212111111111111111111", "positions_angstrom": [[7.891, 5.193, 6.188], [9.228, 1.781, 10.748], [6.822, 0.282, 7.918], [1.609, 0.13, 7.869], [2.302, 0.823, 10.023], [0.536, 1.276, 5.747], [8.693, 3.921, 6.853], [8.406, 7.182, 7.89], [3.553, 9.358, 11.624], [0.491, 7.145, 7.782], [8.638, 4.809, 9.916], [7.942, 1.958, 9.67], [2.058, 3.404, 5.239], [9.74, 7.282, 8.828], [9.696, 6.087, 9.922], [7.053, 8.944, 9.846], [4.563, 2.6, 8.127], [3.629, 7.705, 11.38], [8.888, 7.079, 13.166], [7.211, 5.363, 10.471], [5.439, 8.671, 7.622], [8.467, 9.127, 10.643], [3.94, 5.146, 5.1], [1.858, 6.798, 5.509], [2.192, 5.309, 9.438], [4.308, 0.776, 5.798], [5.612, 5.443, 10.776], [9.974, 5.963, 12.77], [6.03, 9.64, 8.772], [7.02, 7.79, 5.716], [9.443, 10.162, 16.262], [4.267, 1.409, 11.699], [7.302, 1.797, 8.184], [9.708, 8.642, 9.666], [4.41, 7.724, 5.354], [0.564, 7.515, 6.186], [8.618, 1.11, 16.424], [9.622, 7.086, 5.558], [4.414, 2.258, 5.05], [3.94, 2.964, 11.217], [8.866, 0.114, 10.991], [1.221, 1.483, 8.671], [6.127, 2.892, 8.225], [3.434, 6.524, 5.836], [5.094, 6.794, 11.67], [3.928, 3.719, 7.172], [5.436, 10.142, 5.441], [4.317, 1.161, 7.39], [8.194, 6.815, 6.309], [3.628, 3.622, 5.584], [8.135, 2.38, 6.9], [2.521, 6.98, 12.264], [0.884, 2.815, 6.168], [3.536, 6.479, 7.446], [10.449, 1.726, 9.587], [1.424, 10.497, 6.247], [8.848, 4.271, 8.413], [2.868, 0.084, 5.51], [5.616, 8.594, 6.005], [9.286, 3.746, 10.923], [0.703, 9.109, 5.928], [8.644, 1.091, 18.111], [5.127, 4.087, 11.551], [4.854, 10.334, 9.624], [10.112, 3.799, 6.079], [3.924, 2.794, 9.58], [3.431, 6.174, 8.986], [1.507, 2.741, 7.684], [4.886, 5.524, 9.356], [8.561, 8.196, 11.985], [3.691, 0.235, 10.675], [3.421, 7.612, 9.777], [10.148, 8.665, 20.024], [4.618, 6.529, 18.191], [10.068, 0.635, 22.421], [8.32, 10.019, 22.134], [10.015, 0.796, 20.29], [6.568, 9.697, 23.946], [8.319, 7.295, 21.942], [8.315, 2.046, 21.934], [8.578, 8.135, 16.313], [9.638, 1.927, 12.346], [0.416, 4.64, 15.334], [4.817, 8.55, 23.523], [9.976, 6.166, 20.187], [2.804, 3.282, 19.712], [1.316, 8.551, 23.527], [1.316, 4.773, 22.136], [6.788, 3.629, 14.157], [4.817, 10.02, 22.131], [8.316, 3.297, 23.52], [3.084, 6.775, 15.721], [8.318, 4.77, 22.134], [9.399, 7.848, 14.52], [8.326, 7.555, 19.753], [3.068, 2.004, 23.89], [3.072, 7.256, 23.899], [3.032, 6.086, 20.364], [6.567, 5.884, 22.425], [1.127, 0.855, 18.165], [10.164, 10.035, 18.482], [10.327, 3.211, 19.416], [4.815, 4.772, 22.135], [6.564, 7.256, 23.894], [6.566, 2.005, 23.888], [3.13, 0.84, 20.323], [5.142, 4.024, 19.121], [4.813, 7.297, 21.939], [6.65, 6.195, 20.174], [4.815, 2.046, 21.934], [10.063, 2.003, 23.893], [1.316, 10.021, 22.134], [3.066, 0.635, 22.419], [1.314, 7.299, 21.944], [0.87, 8.5, 17.713], [8.453, 2.208, 19.786], [8.318, 8.549, 23.525], [2.364, 4.987, 15.393], [3.066, 9.697, 23.947], [1.313, 2.048, 21.937], [4.816, 3.297, 23.52], [10.069, 9.696, 23.95], [10.064, 7.254, 23.902], [1.165, 7.296, 19.789], [10.066, 5.887, 22.428], [1.358, 1.897, 19.815], [1.315, 3.299, 23.522], [6.569, 0.634, 22.419], [3.066, 5.887, 22.427], [4.68, 2.084, 19.726], [6.752, 8.223, 15.948], [8.333, 6.44, 17.826], [7.875, 3.751, 18.61], [6.555, 5.199, 18.27], [4.768, 7.564, 19.931], [3.279, 4.879, 18.665], [6.566, 4.445, 23.948], [6.326, 8.698, 19.656], [2.803, 3.903, 16.958], [7.071, 0.956, 16.002], [3.893, 4.291, 14.409], [10.066, 4.444, 23.95], [2.812, 8.042, 17.254], [3.065, 4.445, 23.95], [1.575, 6.016, 18.202], [7.572, 6.221, 13.552], [1.178, 5.117, 11.392], [3.848, 9.487, 16.631], [0.714, 9.767, 12.37], [3.044, 8.417, 19.307], [1.623, 1.225, 15.598], [6.588, 1.326, 20.182], [4.876, 1.494, 17.88], [5.549, 6.048, 14.395], [8.944, 3.756, 13.631], [5.437, 2.771, 15.558], [9.37, 2.421, 15.896], [5.941, 9.987, 17.564], [6.03, 4.872, 16.42], [2.562, 3.408, 11.863], [8.397, 8.938, 18.229], [10.036, 4.517, 17.566]]}, "structure_after_r2SCAN": {"cell_angstrom": [10.5, 10.5, 29.0], "elements": "O Si O O O O Si O O O Si O O Si O O Si Si Si O O Si O O O Si Si O Si O O O Si O O Si Si O O Si O Si O Si O O O O Si Si O O Si O O Si O O Si O O O O O O O Si O O O Si O O O Hf O O O O O Hf O O Hf O O Hf O O O Hf O O O Hf O O O Hf O Hf O O O O O O O O O O O Hf O O Hf Hf Hf O O Hf O O Hf Hf Hf Hf Hf Hf Hf O O O Hf Hf Hf O O O O O O Hf O O O La O Rb O Rb O O La La La O La O O O La", "tags": "010010001011001101110100101100110100100110001000000100100001011101101111112212221112112212212112212111222112122222112122222121222111111121111212111111111111111111", "positions_angstrom": [[7.891, 5.193, 6.188], [9.207, 1.782, 10.775], [6.822, 0.282, 7.918], [1.609, 0.13, 7.869], [2.308, 0.828, 10.006], [0.536, 1.276, 5.747], [8.693, 3.921, 6.853], [8.406, 7.182, 7.89], [3.589, 9.385, 11.588], [0.491, 7.145, 7.782], [8.661, 4.816, 9.904], [7.942, 1.969, 9.677], [2.058, 3.404, 5.239], [9.74, 7.282, 8.828], [9.686, 6.111, 9.941], [7.062, 8.968, 9.852], [4.563, 2.6, 8.127], [3.637, 7.758, 11.271], [8.784, 7.157, 13.22], [7.205, 5.295, 10.474], [5.439, 8.671, 7.622], [8.48, 9.145, 10.642], [3.94, 5.146, 5.1], [1.858, 6.798, 5.509], [2.232, 5.345, 9.526], [4.308, 0.776, 5.798], [5.597, 5.444, 10.691], [10.094, 6.211, 12.934], [6.03, 9.64, 8.772], [7.02, 7.79, 5.716], [8.322, 10.587, 15.997], [4.314, 1.432, 11.636], [7.302, 1.797, 8.184], [9.71, 8.638, 9.668], [4.41, 7.724, 5.354], [0.564, 7.515, 6.186], [7.473, 1.506, 16.173], [9.622, 7.086, 5.558], [4.414, 2.258, 5.05], [3.895, 2.957, 11.161], [8.948, 0.113, 10.969], [1.221, 1.483, 8.671], [6.127, 2.892, 8.225], [3.434, 6.524, 5.836], [5.096, 6.829, 11.542], [3.928, 3.719, 7.172], [5.436, 10.142, 5.441], [4.317, 1.161, 7.39], [8.194, 6.815, 6.309], [3.628, 3.622, 5.584], [8.135, 2.38, 6.9], [2.525, 7.055, 12.154], [0.884, 2.815, 6.168], [3.536, 6.479, 7.446], [10.474, 1.767, 9.635], [1.424, 10.497, 6.247], [8.848, 4.271, 8.413], [2.868, 0.084, 5.51], [5.616, 8.594, 6.005], [9.345, 3.813, 10.929], [0.703, 9.109, 5.928], [7.479, 1.514, 17.849], [5.041, 4.127, 11.481], [4.861, 10.349, 9.602], [10.112, 3.799, 6.079], [3.884, 2.806, 9.542], [3.444, 6.192, 8.973], [1.507, 2.741, 7.684], [4.914, 5.538, 9.266], [8.525, 8.238, 11.994], [3.7, 0.261, 10.643], [3.454, 7.672, 9.68], [9.037, 9.142, 19.79], [3.507, 7.02, 17.909], [8.944, 1.154, 22.153], [7.197, 10.538, 21.866], [8.891, 1.265, 20.026], [5.445, 10.216, 23.677], [7.196, 7.814, 21.674], [7.192, 2.565, 21.666], [7.749, 8.527, 16.131], [9.294, 2.004, 12.421], [-0.402, 4.59, 15.224], [3.694, 9.068, 23.255], [8.842, 6.644, 19.965], [1.675, 3.702, 19.259], [0.193, 9.07, 23.258], [0.193, 5.292, 21.868], [6.001, 4.082, 14.146], [3.694, 10.539, 21.863], [7.193, 3.816, 23.252], [1.583, 7.381, 15.398], [7.194, 5.289, 21.866], [8.965, 7.986, 14.641], [7.237, 8.022, 19.496], [1.945, 2.523, 23.622], [1.948, 7.774, 23.631], [1.918, 6.574, 20.103], [5.444, 6.403, 22.157], [0.013, 1.277, 17.888], [9.019, 10.516, 18.266], [9.217, 3.643, 19.12], [3.692, 5.291, 21.867], [5.441, 7.775, 23.625], [5.443, 2.524, 23.62], [2.021, 1.318, 20.06], [4.051, 4.49, 18.916], [3.69, 7.816, 21.671], [5.519, 6.747, 19.934], [3.692, 2.565, 21.666], [8.94, 2.522, 23.625], [0.193, 10.54, 21.865], [1.943, 1.154, 22.151], [0.19, 7.818, 21.676], [-0.41, 8.903, 17.432], [7.325, 2.672, 19.524], [7.195, 9.068, 23.257], [1.405, 5.486, 15.003], [1.942, 10.216, 23.678], [0.19, 2.567, 21.668], [3.692, 3.816, 23.252], [8.946, 10.214, 23.681], [8.941, 7.772, 23.634], [0.039, 7.736, 19.536], [8.943, 6.406, 22.16], [0.256, 2.34, 19.528], [0.192, 3.818, 23.254], [5.446, 1.152, 22.15], [1.942, 6.406, 22.159], [3.586, 2.525, 19.417], [5.988, 8.462, 15.446], [7.288, 6.88, 17.645], [6.757, 4.205, 18.396], [5.472, 5.675, 18.092], [3.595, 8.085, 19.648], [2.203, 5.379, 18.375], [5.443, 4.964, 23.68], [5.087, 9.24, 19.252], [2.146, 4.547, 16.565], [5.947, 1.363, 15.684], [3.019, 4.88, 14.074], [8.943, 4.963, 23.682], [1.54, 8.548, 16.954], [1.942, 4.964, 23.682], [0.436, 6.42, 17.977], [7.458, 6.202, 13.381], [1.166, 5.098, 11.438], [2.654, 9.938, 16.308], [0.824, 9.342, 12.396], [1.824, 8.884, 19.023], [0.277, 1.586, 15.082], [5.476, 1.822, 19.967], [3.886, 1.91, 17.594], [5.21, 6.252, 14.051], [8.253, 3.898, 13.469], [4.304, 3.279, 15.437], [8.25, 2.814, 15.699], [4.804, 10.287, 17.08], [5.03, 5.34, 16.246], [2.484, 3.298, 11.785], [7.271, 9.384, 17.976], [8.944, 4.903, 17.265]]}, "run_times": ["melt and quench of 2 cells with the learned potential PET-MAD, 64 runs (162 atoms): 1,971 to 5,144 s each on 4 vCPUs (AMD EPYC, Intel Xeon).", "r²SCAN relaxation, 126 runs (162 atoms): 99 to 1,410 s each on 16 vCPUs (AMD EPYC, Intel Xeon).", "HSE06 single point, 4 runs (162 atoms): 381 to 1,614 s each on 16 vCPUs (AMD EPYC, Intel Xeon)."]}